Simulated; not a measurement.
{"molecule": "Be(OH)2", "what": "How dihydroxoberyllium ionises, takes up an electron and breaks into ions, in the gas", "formula": "H2BeO2", "ligands": {"OH": "hydroxo"}, "about": "Each species is calculated as one molecule in vacuum, in its lowest form found. Molecules are chosen to fill series, and some have never been made.", "series": ["The ions of M(OH)2, in the gas", "The ions of BeX2, in the gas", "Ions by the loss of OH from M(OH)2, in the gas", "Ions by the loss of X from BeX2, in the gas"], "method": {"program": "PySCF 2.15.1, with density fitting. Our own code converges most of its orbitals, by direct minimisation, moves the atoms, and does some of its sums in a faster order.", "structures": "Relaxed in ωB97X-D3(BJ) and def2-TZVP (def2-SVP on C and H past 12 atoms), with core potentials beyond Kr, and with diffuse s and p functions for an anion. Differences of its forces gave the harmonic vibrations. Hirshfeld's charges and spins rest on spherical, spin-restricted Hartree–Fock atoms in their ground configurations, with fractional fillings.", "search": "A neutral's shapes, conformers and spins were searched with the learned potential OrbMol-v2, and then with DFT. Each ion was relaxed in its likely spins, first in def2-SVP, from the neutral's structure, from forms that the potential proposed and, with up to 8 atoms, from stretched and bent ones. It's the lowest form that any start reached, even if its bonds changed. Other isomers weren't searched for, and may lie lower.", "energies": "Differences of single points on those structures, with all electrons and scalar relativity (X2C), in x2c-TZVPPall with diffuse s, p and d functions (on H, x2c-TZVPall with a diffuse s). Each electronic state is the lowest found in ωB97X-D3(BJ), and the other methods start from it. Open shells are unrestricted, and so is a singlet where that was found to lower it. The main method is ωB97M-V, whose VV10 term is added after convergence, and B2GP-PLYP is a double hybrid. Each species has the spin that is lowest in ωB97M-V, unless all three other functionals put another lower. PBE0, and r²SCAN more so, tend to spread a hole or an extra electron too widely, which makes such ions too stable. An anion counts only if it holds its electron, in ωB97M-V and at its own structure, since the energy of one that doesn't depends on the basis.", "CCSD(T)": "On BHandHLYP's determinant of the same state, in x2c-QZVPPall with diffuse s to f functions (on H, x2c-TZVPPall with diffuse s and p). The empty orbitals are cut to the natural ones with fillings over about 10⁻⁴, and MP2 adds the rest. The valence is correlated, with the outer core of groups 1 to 12 and the filled d shell of groups 13 and 14. It isn't extrapolated to a complete basis.", "shared_terms": "Every method's value includes the same spin–orbit shift, from two-component X2C with Boettger's screening, in a split-valence basis, with 30% exact and 70% non-collinear Slater exchange, whose spin part is scaled where a transition metal's spin would otherwise change. In tests that scaling itself lowered a state by up to 0.14 eV (2% of an ionisation energy), and which states had it isn't recorded. The shift can also miss much of a degenerate level's lowering, which matters most in small radicals of heavy metals. Adiabatic values and thresholds are for 0 K, with the same unscaled zero-point energies. Vertical ones have none. An affinity is positive where the anion lies below the neutral.", "neutrals_whose_search_was_refined_in_PBE0-D3(BJ)_in_dft": ["Be(OH)2", "Be(OH)", "OH"]}, "checks_against_measurements": ["On 58 measured vertical ionisation energies of main-group molecules (all closed-shell, and mostly halides, hydrides and organics), ωB97M-V is off by a mean of 0.14 eV (1.3%), which passes the limit of 3% that was set beforehand, as do its trends. It had no case like this one, so this counts as unchecked.", "On 34 measured adiabatic ionisation energies of main-group molecules (mostly small hydrides, halides and alkyls, and none of Ga, In, Sn or Zn), ωB97M-V is off by a mean of 0.16 eV (1.6%), which passes the limit of 3% that was set beforehand, as do its trends. It had no case like this one, so this counts as unchecked.", "On 16 measured thresholds of dissociative ionisation (of halomethanes, three hydrides and three carbonyls), ωB97M-V is off by a mean of 0.25 eV (2.1%), which passes the limit of 3% that was set beforehand, as do its trends. It had no case like this one, so this counts as unchecked.", "Vertical affinities and the other thresholds have no check of their own."], "check_of_the_search": "120 of these molecules, of up to 25 atoms, were drawn at random and calculated again from other starts, with twice the search. Of 63 main-group ones, 59 kept their ionisation energies and adiabatic affinity within 0.05 eV (about 0.5% of an ionisation energy), and in 1 a value changed by over 0.2 eV or only one search found the ion. Of 57 with a transition metal, 54 kept their ionisation energies and adiabatic affinity within 0.05 eV (about 0.5% of an ionisation energy), and in none a value changed by over 0.2 eV or only one search found the ion.", "check_in_a_second_code": "Psi4 1.11 repeated ωB97M-V's single points for 56 small molecules drawn at random, from its own first guess and with no search for the electronic state. Of 99 adiabatic ionisation energies and affinities, 88 agree within 0.02 eV (about 0.2% of an ionisation energy, or 1% of an affinity), and 9 differ by over 0.1 eV. In 8 of those Psi4's total energies are the higher, as they would be if it stopped in a higher state. The median difference is 0.3 meV. ", "ionisation": {"vertical_ionisation_energy": {"eV": {"ωB97M-V": 11.89, "PBE0-D3(BJ)": 11.53, "r²SCAN-D4": 11.26, "B2GP-PLYP-D3(BJ)": 11.95, "CCSD(T)": 12.19}, "agreement": "They agree on its sign, and span 0.93 eV (8% of ωB97M-V's).", "of_which_eV": {"spin–orbit": 0.0}}, "adiabatic_ionisation_energy": {"eV": {"ωB97M-V": 11.47, "PBE0-D3(BJ)": 11.25, "r²SCAN-D4": 11.03, "B2GP-PLYP-D3(BJ)": 11.53, "CCSD(T)": 11.6}, "agreement": "They agree on its sign, and span 0.57 eV (5% of ωB97M-V's).", "of_which_eV": {"zero-point": -0.08, "spin–orbit": 0.0}}, "the_ion's_relaxation_from_the_neutral's_structure_in_ωB97M-V_eV": -0.34, "the_orbital_that_is_emptied_in_ωB97M-V": {"percent_on": {"O 2p": 98}, "rms_radius_Å": 1.7, "without_that_electron_it_is_a": "doublet"}}, "attachment": {"notes": ["At the neutral's structure, Be(OH)2⁻ isn't bound in these calculations, so no vertical affinity is given.", "The lowest form found of Be(OH)2⁻ doesn't hold its electron in ωB97M-V."]}, "breaking": {"a_threshold_is": "The least energy that an electron has to bring, for two parts at rest in their lowest forms. An ion can appear later than that, since no barrier or rate of breaking is calculated, and attachment happens only at the molecule's resonances, which aren't calculated either. A negative threshold means that the step gives out energy. To break a bond into neutrals or an ion pair, an electron usually has to excite the molecule first, which can take several eV more than the energy given. Only the breaks that are listed were calculated, and another, such as one within a ligand or the loss of H2 or HX, may need less.", "breaks": [{"parts": [{"species": "Be(OH)", "name": "hydroxoberyllium", "spins": {"Be(OH)": "doublet", "Be(OH)⁺": "singlet", "Be(OH)⁻": "singlet"}, "in_ωB97M-V_eV": {"adiabatic ionisation energy": 8.07, "adiabatic electron affinity": 0.86}}, {"species": "OH", "name": "hydroxyl radical", "spins": {"OH": "doublet", "OH⁺": "triplet", "OH⁻": "singlet"}, "in_ωB97M-V_eV": {"adiabatic ionisation energy": 12.98, "adiabatic electron affinity": 1.7}}], "thresholds": [{"bond dissociation energy at 0 K": "Be(OH)2 → Be(OH) + OH", "eV": {"ωB97M-V": 5.96, "PBE0-D3(BJ)": 5.67, "r²SCAN-D4": 5.65, "B2GP-PLYP-D3(BJ)": 5.84, "CCSD(T)": 5.98}, "agreement": "They agree on its sign, and span 0.33 eV (6% of ωB97M-V's).", "of_which_eV": {"zero-point": -0.18, "spin–orbit": 0.0}}, {"dissociative ionisation": "e⁻ + Be(OH)2 → Be(OH)⁺ + OH + 2 e⁻", "eV": {"ωB97M-V": 14.03, "PBE0-D3(BJ)": 14.01, "r²SCAN-D4": 13.99, "B2GP-PLYP-D3(BJ)": 14.08, "CCSD(T)": 14.18}, "agreement": "They agree on its sign, and span 0.19 eV (1% of ωB97M-V's).", "of_which_eV": {"zero-point": -0.14, "spin–orbit": 0.0}, "dissociation_energy_of_Be(OH)2⁺_into_these_in_ωB97M-V_eV": 2.56}, {"dissociative ionisation": "e⁻ + Be(OH)2 → Be(OH) + OH⁺ + 2 e⁻", "eV": {"ωB97M-V": 18.94, "PBE0-D3(BJ)": 18.62, "r²SCAN-D4": 18.64, "B2GP-PLYP-D3(BJ)": 18.77, "CCSD(T)": 18.9}, "agreement": "They agree on its sign, and span 0.32 eV (2% of ωB97M-V's).", "of_which_eV": {"zero-point": -0.22, "spin–orbit": 0.0}, "dissociation_energy_of_Be(OH)2⁺_into_these_in_ωB97M-V_eV": 7.47}, {"dissociative attachment": "e⁻ + Be(OH)2 → Be(OH)⁻ + OH", "eV": {"ωB97M-V": 5.1, "PBE0-D3(BJ)": 4.96, "r²SCAN-D4": 5.02, "B2GP-PLYP-D3(BJ)": 5.16, "CCSD(T)": 5.13}, "agreement": "They agree on its sign, and span 0.20 eV (4% of ωB97M-V's).", "of_which_eV": {"zero-point": -0.19, "spin–orbit": 0.0}}, {"dissociative attachment": "e⁻ + Be(OH)2 → Be(OH) + OH⁻", "eV": {"ωB97M-V": 4.26, "PBE0-D3(BJ)": 4.09, "r²SCAN-D4": 4.03, "B2GP-PLYP-D3(BJ)": 4.11, "CCSD(T)": 4.2}, "agreement": "They agree on its sign, and span 0.23 eV (5% of ωB97M-V's).", "of_which_eV": {"zero-point": -0.17, "spin–orbit": 0.0}}, {"ion pair": "e⁻ + Be(OH)2 → Be(OH)⁺ + OH⁻ + e⁻", "eV": {"ωB97M-V": 12.33, "PBE0-D3(BJ)": 12.44, "r²SCAN-D4": 12.38, "B2GP-PLYP-D3(BJ)": 12.35, "CCSD(T)": 12.4}, "agreement": "They agree on its sign, and span 0.11 eV (1% of ωB97M-V's).", "of_which_eV": {"zero-point": -0.14, "spin–orbit": 0.0}}]}], "notes": ["In ωB97M-V the lowest dissociative ionisation here is e⁻ + Be(OH)2 → Be(OH)⁺ + OH + 2 e⁻, at 14.03 eV. It's the lowest in the other methods too.", "In ωB97M-V the lowest dissociative attachment here is e⁻ + Be(OH)2 → Be(OH) + OH⁻, at 4.26 eV. It's the lowest in the other methods too."]}, "structures": [{"species": "Be(OH)2", "spin": "singlet", "in_ωB97X-D3(BJ)": {"parts": [{"part": "Be", "count": 1, "Hirshfeld_charge_e": 0.48}, {"part": "OH", "count": 2, "distances_Å": {"Be–O": 1.434}, "Hirshfeld_charge_e": -0.24}], "angles_degrees": {"O–Be–O": [177]}, "zero_point_energy_eV": 0.759, "harmonic_wavenumbers_cm⁻¹": "209 301 311 577 580 735 1522 4004 4007", "atoms_Å": "Be 0.000 0.000 0.000; O -0.063 -1.430 -0.084; H 0.528 -2.011 -0.555; O -0.020 1.432 0.064; H 0.318 1.988 0.761"}}, {"species": "Be(OH)2⁺", "spin": "doublet", "⟨S²⟩_in_ωB97M-V": 0.76, "starts_relaxed": {"by the learned potential": 20, "by DFT": 4}, "in_ωB97X-D3(BJ)": {"parts": [{"part": "Be", "count": 1, "Hirshfeld_charge_e": 0.67, "Hirshfeld_spin": 0.01}, {"part": "OH", "count": 1, "distances_Å": {"Be–O": 1.357}, "Hirshfeld_charge_e": -0.05, "Hirshfeld_spin": 0.12}, {"part": "OH", "count": 1, "distances_Å": {"Be–O": 1.581}, "Hirshfeld_charge_e": 0.38, "Hirshfeld_spin": 0.87}], "angles_degrees": {"O–Be–O": [176]}, "zero_point_energy_eV": 0.679, "harmonic_wavenumbers_cm⁻¹": "137 146 202 415 494 658 1300 3604 3995", "atoms_Å": "Be 0.000 0.000 0.000; O 0.258 -1.328 -0.114; H 0.362 -2.249 -0.340; O -0.249 1.545 0.227; H 0.050 2.066 1.009"}}], "run_times": ["ωB97X-D3(BJ) relaxations of a neutral species, with its vibrations, and its single points in four functionals and with spin–orbit coupling, and its ions at that structure, its Hartree–Fock orbitals and its dipole in small fields, in PySCF, 3 runs (2 to 5 atoms): 21 to 84 s each on 4 vCPUs (AMD EPYC).", "CCSD(T) in a quadruple-zeta basis, in PySCF, 8 runs (2 to 5 atoms): 8 to 37 s each on 4 vCPUs (AMD EPYC).", "search over the ions' shapes, conformers and spins, with the learned potential OrbMol-v2, 2 runs (3 to 5 atoms): 18 to 20 s each on 4 vCPUs (AMD EPYC).", "ωB97X-D3(BJ) relaxations of a cation, with its vibrations, and its single points in four functionals and with spin–orbit coupling, in PySCF, 3 runs (2 to 5 atoms): 16 to 97 s each on 4 vCPUs (AMD EPYC).", "ωB97X-D3(BJ) relaxations of an anion, in PySCF (5 atoms): 99 s on 4 vCPUs (AMD EPYC).", "ωB97X-D3(BJ) relaxations of an anion, with its vibrations, and its single points in four functionals and with spin–orbit coupling, in PySCF, 2 runs (2 to 3 atoms): 16 to 51 s each on 4 vCPUs (AMD EPYC)."]}